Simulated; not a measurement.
{"formula": "BaSrAg2Te2F2", "space_group": "P4mm", "property": "dielectric response", "method": {"name": "r²SCAN perturbation theory, at 0 K", "program": "dft", "known_error": "In our tests against measurements, in r²SCAN, electronic permittivities over 5, in transition metals' compounds, were typically 16% too high (12 crystals), and static ones under 20 in those compounds were 13% off (10, mostly measured at room temperature)."}, "notes": ["The indices and the reflectance, at normal incidence, hold well below the gap and above the vibrations, and the polarisability is by Clausius and Mossotti's relation. A single permittivity is a mean over directions, and the single index and the reflectance follow from the mean electronic permittivity. The principal indices are listed lowest first, and the birefringence is their spread.", "Tensors have x along a and y in the plane of a and b, and a Born tensor is that of the atom at its site's listed position, with a row for each direction of the field. An element's sites are numbered in the structure's order.", "The listed frequencies are harmonic, at Γ and transverse, with each degenerate set given once. Stability away from Γ wasn't calculated.", "The static permittivity is for a cell that keeps its shape, so it leaves out any part from a piezoelectric strain.", "The values leave out spin–orbit coupling.", "The remaining notes are on the crystal's structure and ground state.", "r²SCAN puts Cu's and Ag's filled d levels too high, so such a compound's gap is typically 0.6 to 1.1 eV too narrow, and can close.", "With spin–orbit coupling a gap in r²SCAN is usually too narrow, so it needn't be nearer the real one than the gap without."], "caution": "Some of these results are doubtful; see the notes after them.", "values": {"static_permittivity": 13.4, "electronic_permittivity": 5.68, "ionic_permittivity": 7.73, "refractive_index": 2.38, "principal_refractive_indices": [2.182, 2.478, 2.478], "birefringence": 0.296, "reflectance_below_the_gap": 0.167, "electronic_polarisability_Å3_per_formula_unit": 27.9, "static_permittivity_tensor": [[13.2, 0, 0], [0, 13.2, 0], [0, 0, 13.9]], "electronic_permittivity_tensor": [[6.14, 0, 0], [0, 6.14, 0], [0, 0, 4.76]], "born_charges_e": [{"site": "Ag", "mean": 0.96, "tensor": [[1.17, 0, 0], [0, 1.12, 0], [0, 0, 0.6]]}, {"site": "Ba", "mean": 2.99, "tensor": [[2.74, 0, 0], [0, 2.74, 0], [0, 0, 3.49]]}, {"site": "Sr", "mean": 2.98, "tensor": [[2.79, 0, 0], [0, 2.79, 0], [0, 0, 3.37]]}, {"site": "Te1", "mean": -2.09, "tensor": [[-2.41, 0, 0], [0, -2.41, 0], [0, 0, -1.45]]}, {"site": "Te2", "mean": -2.13, "tensor": [[-2.4, 0, 0], [0, -2.4, 0], [0, 0, -1.59]]}, {"site": "F", "mean": -1.84, "tensor": [[-1.64, 0, 0], [0, -1.37, 0], [0, 0, -2.51]]}], "infrared_active_frequencies_cm-1": [43, 53, 70, 93, 94, 111, 114, 118, 139, 193, 240, 251], "permittivity_that_each_adds": [0.01, 0.14, 0.97, 2.88, 0.12, 0.61, 0.49, 0.02, 0.0, 1.44, 0.09, 0.96], "other_optical_frequencies_cm-1": [71, 206], "highest_polar_longitudinal_frequency_cm-1": 326}, "structure": {"cell": {"a": 4.439, "c": 9.715}, "sites": [["Ag", "2c", 0.5, 0, 0], ["Ba", "1a", 0, 0, 0.3634], ["Sr", "1b", 0.5, 0.5, 0.6436], ["Te", "1a", 0, 0, 0.8091], ["Te", "1b", 0.5, 0.5, 0.1925], ["F", "2c", 0.5, 0, 0.5159]], "relaxed_in": "r²SCAN", "starting_structure": "a calculated one from the Open Quantum Materials Database"}, "ground_state": {"method": "r²SCAN", "program": "dft", "energy_above_hull_meV_per_atom": 7, "magnetic_order": "none"}, "notes_on_the_results": {"notes": ["The k-mesh may be coarse for the vibrations. It wasn't refined further, since a small error in their forces would change the static permittivity by under 4%.", "Of the 7.73 that the ions add to the mean permittivity, 2.88 comes from the vibration at 93 cm⁻¹ (kinetic energy 58% Te and 27% Sr), 1.44 from that at 193 cm⁻¹ (86% F) and 0.97 from that at 70 cm⁻¹ (37% Ba, 24% Sr, 22% Ag and 14% Te). The lowest vibration that adds 0.1 or more is at 53 cm⁻¹ (61% Ag, 18% Ba and 15% Sr), and adds 0.14. The polar vibrations' mean frequency, weighted by what each adds and taken over inverse squares, is 102 cm⁻¹.", "The lowest optical vibration's kinetic energy is 59% Ag and 36% Te, and the highest one's 88% F."]}, "run_times": {"this_property": ["r²SCAN DFPT Γ-point phonons, permittivity and Born charges with their ground state (8 atoms, 72 k-points, 200-point k-mesh for the density and further k-points of its own for the field's response): 34 s on 16 vCPUs (AMD EPYC)."]}}